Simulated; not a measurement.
{"formula": "ZrTi3S6", "space_group": "P-31c", "property": "relaxed structure and formation energy", "method": {"name": "r²SCAN", "program": "dft", "known_error": "On compounds other than oxides and halides in our tests, it missed measured formation enthalpies by 0.06 eV per atom and volumes by 1.6% on average. Its competing phases and elements may have used any of our builds. Put on one zero, their energies agreed within 0.13 meV per atom in nine of ten, but about one magnetic run in fifty ended in another state."}, "notes": ["A learned potential took the relaxation's first steps, and DFT finished it. No distortion of lower symmetry was looked for, except any that an order of spins or orbitals brings, so the crystal may be unstable against one.", "The hull is built from a list of measured and predicted phases of these elements, in the same method. Most of those were relaxed by a learned potential and then loosely by DFT, which in a few left the potential's cell as it was.", "In our tests the cohesive energies of 22 transition metals missed by 0.4 eV per atom on average, and a compound carries its elements' errors in proportion.", "The states at the Fermi level are averaged over about 0.1 eV.", "A label such as Ti1 counts that element's sites, in the structure's order.", "Our list of phases has no other structure of this formula, so none was compared.", "Without a U, r²SCAN can turn an insulating sulfide or selenide with moments into a metal, as r²SCAN did GaV₄S₈ in our tests, though most such metals had no gap in HSE06 either."], "caution": "Some of these results are doubtful; see the notes after them.", "structure": {"cell": {"a": 6.02, "c": 12.134}, "sites": [["Zr", "2c", "1/3", "2/3", 0.25], ["Ti", "2b", 0, 0, 0], ["Ti", "4f", "1/3", "2/3", -0.0003], ["S", "12i", 0.0018, 0.3326, 0.6191]], "relaxed_in": "r²SCAN", "before_relaxation": {"source": "a calculated one from the Open Quantum Materials Database", "space_group": "P-31c", "cell": {"a": 5.95, "c": 12.241}, "sites": [["Zr", "2c", "1/3", "2/3", 0.25], ["Ti", "2b", 0, 0, 0], ["Ti", "4f", "1/3", "2/3", 0.0014], ["S", "12i", 0.006, 0.3326, 0.6201]]}}, "values": {"formation_energy_eV_per_atom": -1.662, "energy_above_hull_meV_per_atom": 40, "cohesive_energy_eV_per_atom": 5.41, "band_gap_eV": 0.0, "states_at_fermi_level_per_eV_per_atom": 0.35, "unenhanced_sommerfeld_coefficient_mJ_per_K2_per_mol_of_atoms": 0.82, "density_g_per_cm3": 3.73, "volume_Å3_per_atom": 19.04, "magnetic_order": "antiferromagnetic", "kind_of_order_is_decided_in_this_method": true, "net_moment_μB_per_formula_unit": 0.0, "dimensions_of_bonding": 3, "is_polar": false, "nearest_neighbours_Å": {"Ti–S": 2.47, "Zr–S": 2.57}, "neighbours": {"Zr": "6 S at 2.57 Å and 2 Ti at 3.04 Å [ZrS₆ octahedron, angles 86 to 94°]", "Ti1": "6 S at 2.47 Å [TiS₆ octahedron]", "Ti2": "6 S (3 at 2.47 and 3 at 2.49 Å) and 1 Zr at 3.04 Å [TiS₆ octahedron]", "S": "3 Ti (2 at 2.47 and 1 at 2.49 Å) and 1 Zr at 2.57 Å"}, "shortest_distances_of_other_pairs_Å": {"Ti–Ti": 3.48}, "lowest_mixture_of_other_formulas": [{"formula": "Ti3S4", "space_group": "P6_3/m", "share_of_atoms": 0.7, "formation_energy_eV_per_atom": -1.663, "structure_is_by_analogy": true}, {"formula": "ZrS2", "space_group": "P-3m1", "share_of_atoms": 0.3, "formation_energy_eV_per_atom": -1.793, "structure_is_from": "the Materials Project"}], "energy_above_that_mixture_meV_per_atom": 40}, "notes_on_the_results": {"notes": ["Through its 6 S, Zr shares faces with 2 Ti, and corners with 12 Ti. Through its 6 S, Ti1 shares edges with 6 Ti, and corners with 6 Zr. Through its 6 S, Ti2 shares a face with 1 Zr, edges with 6 Ti, and corners with 3 Zr.", "The formation energy is relative to ω-Zr (lower in r²SCAN than its usual form), ω-Ti (lower in r²SCAN than its usual form) and orthorhombic S₈.", "DFT often gives a metal weak moments that the real one lacks, so this one's may not be real.", "In its magnetic order, a distortion strains the crystal by up to 0.2% and shifts atoms by up to 0.07 Å, which is averaged out in the structure that is given. Before that averaging, Ti2 has 6 S at 2.44 to 2.52 Å."]}, "run_times": {"relaxation_and_ground_state": ["The learned potential PET-MAD, first guess at the structure, which DFT may not use (20 atoms): 12 s on 4 vCPUs (Intel Xeon).", "r²SCAN single point, 5 runs (20 atoms): from 15 s (150 k-points, light settings) to 35 s (32 k-points, spin-polarised) on 4 vCPUs, summing to 2.0 min.", "r²SCAN single point, 18 runs: from 8 s (20 atoms, 294 k-points) to 84 s (40 atoms, 162 k-points, spin-polarised) on 16 vCPUs (AMD EPYC), summing to 7.8 min.", "r²SCAN relaxation, 5 runs: from 13 s (20 atoms, 147 k-points, 5 steps) to 73 s (40 atoms, 60 k-points, spin-polarised, 8 steps) on 16 vCPUs (AMD EPYC), summing to 3.6 min.", "r²SCAN single point with band energies (40 atoms, 162 k-points, bands at 120 k-points, spin-polarised): 2.5 min on 16 vCPUs (AMD EPYC).", "Together these used 3.9 vCPU-hours."]}}